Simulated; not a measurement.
{"series": "Sn on Al in AlAs", "what_changes": "the dopant's concentration, and with it the shape of its ordered array", "about": "These values are gathered from the members' own records, and the series may have further members that aren't given here. A pair of members is compared in the methods that have both. The methods disagree on it if two put it in opposite orders, each by more than any stated margin, and it's otherwise too close to tell if one is within that margin. Signs are counted likewise. A percentage is null where the mean size is within the margin. Agreement between methods doesn't show that they're right.", "quantities": [{"quantity": "free electrons for each dopant, with holes negative", "methods_and_checks": ["Plane-wave PAW calculations in VASP 6.6.1 (our patched build) of ordered supercells with the undoped lattice, on r²SCAN's structures (with rVV10 in a layered host), with no spin–orbit coupling. Our own script unfolds their bands onto the host's."], "members": [{"member": "1.56% of the Al sites (3.4×10²⁰ cm⁻³)", "note": "In TASK it has a moment. In TASK its own states pin the Fermi level, so its carriers are a rough estimate, which is very sensitive to its bonds and the k-mesh. In r²SCAN and LAK its carriers are neither clearly free nor clearly bound.", "TASK": 0.22}, {"member": "3.12% of the Al sites (6.8×10²⁰ cm⁻³)", "note": "In HSE06 and TASK it has a moment. In TASK its own states pin the Fermi level, so its carriers are a rough estimate, which is very sensitive to its bonds and the k-mesh. In HSE06, r²SCAN and LAK its carriers are neither clearly free nor clearly bound.", "TASK": 0.14}, {"member": "6.25% of the Al sites (1.4×10²¹ cm⁻³)", "note": "In HSE06 and TASK it has a moment. In TASK and LAK its carriers are neither clearly free nor clearly bound.", "HSE06": 1.0, "r²SCAN": 1.0}]}, {"quantity": "the change in the gap between the host's band edges, at the undoped lattice, in eV", "methods_and_checks": ["Plane-wave PAW calculations in VASP 6.6.1 (our patched build) of ordered supercells with the undoped lattice, on r²SCAN's structures (with rVV10 in a layered host), with no spin–orbit coupling. Our own script unfolds their bands onto the host's. None of these functionals has the carriers' dynamical screening, which narrows a real doped crystal's gap, and only the hybrid has part of their exchange. The gap's narrowing by carriers missed our check: for Si in β-Ga₂O₃ and Zn in GaAs, HSE06 gave only about 12% of that inferred from measurements, and the meta-GGAs about 5%. For 11 isovalent dopants in tetrahedral hosts and In₂O₃, HSE06's change of gap, with the lattice free, always had the measured sign, and a median error of 0.02 eV, or 18% (15 to 34% in the meta-GGAs). It missed our check on the differences between one host's dopants. The array's shape matters. For 147 dopants in two shapes of cell, scaled to one concentration, r²SCAN's change of gap differed by a median of 0.012 eV (28% of it), and for one in ten by over 0.04 eV, or more than its own size. The edges are the host's own, at Γ and at X, and each is the mean of any states that the dopant splits, at one k-point of the cell. Its own states, a split-off one or another valley may lie further into the gap."], "members": [{"member": "1.56% of the Al sites (3.4×10²⁰ cm⁻³)", "note": "In TASK it has a moment. In TASK its own states pin the Fermi level, so its carriers are a rough estimate, which is very sensitive to its bonds and the k-mesh. In r²SCAN and LAK its carriers are neither clearly free nor clearly bound.", "r²SCAN": -0.01, "TASK": -0.016, "LAK": -0.009}, {"member": "3.12% of the Al sites (6.8×10²⁰ cm⁻³)", "note": "In HSE06 and TASK it has a moment. In TASK its own states pin the Fermi level, so its carriers are a rough estimate, which is very sensitive to its bonds and the k-mesh. In HSE06, r²SCAN and LAK its carriers are neither clearly free nor clearly bound.", "HSE06": -0.024, "r²SCAN": -0.014, "TASK": -0.029, "LAK": -0.015}, {"member": "6.25% of the Al sites (1.4×10²¹ cm⁻³)", "note": "In HSE06 and TASK it has a moment. In TASK and LAK its carriers are neither clearly free nor clearly bound.", "HSE06": -0.05, "r²SCAN": -0.022, "TASK": -0.048, "LAK": -0.028}], "agreement": {"margin": 0.01, "all methods": {"on_each_member's_sign": {"agree": 2, "disagree": 0, "too_close_to_tell": 1}, "on_each_pair's_order": {"agree": 1, "disagree": 0, "too_close_to_tell": 2}}, "TASK against r²SCAN": {"on_each_member's_sign": {"agree": 2, "disagree": 0, "too_close_to_tell": 1}, "on_each_pair's_order": {"agree": 1, "disagree": 0, "too_close_to_tell": 2}, "mean_difference": -0.0157, "mean_absolute_difference_as_percent_of_the_mean_size": 102.2, "mean_absolute_difference_in_changes_between_members_as_percent_of_their_mean_size": null}, "LAK against r²SCAN": {"on_each_member's_sign": {"agree": 2, "disagree": 0, "too_close_to_tell": 1}, "on_each_pair's_order": {"agree": 1, "disagree": 0, "too_close_to_tell": 2}, "mean_difference": -0.002, "mean_absolute_difference_as_percent_of_the_mean_size": 17.4, "mean_absolute_difference_in_changes_between_members_as_percent_of_their_mean_size": null}, "HSE06 against r²SCAN": {"on_each_member's_sign": {"agree": 2, "disagree": 0}, "on_each_pair's_order": {"agree": 0, "disagree": 0, "too_close_to_tell": 1}, "mean_difference": -0.019, "mean_absolute_difference_as_percent_of_the_mean_size": 105.6, "mean_absolute_difference_in_changes_between_members_as_percent_of_their_mean_size": null}}}, {"quantity": "the change in the gap once the lattice is free, in eV", "methods_and_checks": ["Plane-wave PAW calculations in VASP 6.6.1 (our patched build) of ordered supercells with the undoped lattice, on r²SCAN's structures (with rVV10 in a layered host), with no spin–orbit coupling. Our own script unfolds their bands onto the host's. None of these functionals has the carriers' dynamical screening, which narrows a real doped crystal's gap, and only the hybrid has part of their exchange. The gap's narrowing by carriers missed our check: for Si in β-Ga₂O₃ and Zn in GaAs, HSE06 gave only about 12% of that inferred from measurements, and the meta-GGAs about 5%. For 11 isovalent dopants in tetrahedral hosts and In₂O₃, HSE06's change of gap, with the lattice free, always had the measured sign, and a median error of 0.02 eV, or 18% (15 to 34% in the meta-GGAs). It missed our check on the differences between one host's dopants. The array's shape matters. For 147 dopants in two shapes of cell, scaled to one concentration, r²SCAN's change of gap differed by a median of 0.012 eV (28% of it), and for one in ten by over 0.04 eV, or more than its own size. The edges are the host's own, at Γ and at X, and each is the mean of any states that the dopant splits, at one k-point of the cell. Its own states, a split-off one or another valley may lie further into the gap. To that is added the undoped host's change of gap, in r²SCAN, under the strain that would free the doped cell."], "members": [{"member": "1.56% of the Al sites (3.4×10²⁰ cm⁻³)", "note": "In TASK it has a moment. In TASK its own states pin the Fermi level, so its carriers are a rough estimate, which is very sensitive to its bonds and the k-mesh. In r²SCAN and LAK its carriers are neither clearly free nor clearly bound.", "r²SCAN": -0.005, "TASK": -0.011, "LAK": -0.005}, {"member": "3.12% of the Al sites (6.8×10²⁰ cm⁻³)", "note": "In HSE06 and TASK it has a moment. In TASK its own states pin the Fermi level, so its carriers are a rough estimate, which is very sensitive to its bonds and the k-mesh. In HSE06, r²SCAN and LAK its carriers are neither clearly free nor clearly bound.", "HSE06": -0.013, "r²SCAN": -0.003, "TASK": -0.019, "LAK": -0.004}, {"member": "6.25% of the Al sites (1.4×10²¹ cm⁻³)", "note": "In HSE06 and TASK it has a moment. In TASK and LAK its carriers are neither clearly free nor clearly bound.", "HSE06": -0.027, "r²SCAN": 0.0, "TASK": -0.026, "LAK": -0.006}], "agreement": {"margin": 0.01, "all methods": {"on_each_member's_sign": {"agree": 0, "disagree": 0, "too_close_to_tell": 3}, "on_each_pair's_order": {"agree": 0, "disagree": 0, "too_close_to_tell": 3}}, "TASK against r²SCAN": {"on_each_member's_sign": {"agree": 0, "disagree": 0, "too_close_to_tell": 3}, "on_each_pair's_order": {"agree": 0, "disagree": 0, "too_close_to_tell": 3}, "mean_difference": -0.016, "mean_absolute_difference_as_percent_of_the_mean_size": null, "mean_absolute_difference_in_changes_between_members_as_percent_of_their_mean_size": null}, "LAK against r²SCAN": {"on_each_member's_sign": {"agree": 0, "disagree": 0, "too_close_to_tell": 3}, "on_each_pair's_order": {"agree": 0, "disagree": 0, "too_close_to_tell": 3}, "mean_difference": -0.00233, "mean_absolute_difference_as_percent_of_the_mean_size": null, "mean_absolute_difference_in_changes_between_members_as_percent_of_their_mean_size": null}, "HSE06 against r²SCAN": {"on_each_member's_sign": {"agree": 0, "disagree": 0, "too_close_to_tell": 2}, "on_each_pair's_order": {"agree": 0, "disagree": 0, "too_close_to_tell": 1}, "mean_difference": -0.0185, "mean_absolute_difference_as_percent_of_the_mean_size": null, "mean_absolute_difference_in_changes_between_members_as_percent_of_their_mean_size": null}}}, {"quantity": "the Fermi level's depth into the conduction band, in eV", "methods_and_checks": ["Plane-wave PAW calculations in VASP 6.6.1 (our patched build) of ordered supercells with the undoped lattice, on r²SCAN's structures (with rVV10 in a layered host), with no spin–orbit coupling. Our own script unfolds their bands onto the host's. The rise of the absorption edge, or of the Fermi level over the valence edge, missed our check: for 10 donors in oxides and GaN, HSE06's was always above the measured one, by a median of 0.24 eV, or 82%, and the meta-GGAs' by 0.23 to 0.29 eV. It had the right order in 39 of the 41 pairs of one lab's samples that differ by over 0.05 eV. Between two shapes of cell, for 120 donors and acceptors in r²SCAN, the dopant's effect on the Fermi level differed by a median of 0.006 eV (2% of its depth), and for one in ten by over 0.04 eV (9%). Its effect on the mass differed by under 4% of the mass for nine in ten."], "members": [{"member": "1.56% of the Al sites (3.4×10²⁰ cm⁻³)", "note": "In TASK it has a moment. In TASK its own states pin the Fermi level, so its carriers are a rough estimate, which is very sensitive to its bonds and the k-mesh. In r²SCAN and LAK its carriers are neither clearly free nor clearly bound.", "TASK": 0.086}, {"member": "3.12% of the Al sites (6.8×10²⁰ cm⁻³)", "note": "In HSE06 and TASK it has a moment. In TASK its own states pin the Fermi level, so its carriers are a rough estimate, which is very sensitive to its bonds and the k-mesh. In HSE06, r²SCAN and LAK its carriers are neither clearly free nor clearly bound.", "TASK": 0.101}]}, {"quantity": "the lattice's mean linear strain over the dopants' density, in Å³", "methods_and_checks": ["r²SCAN in VASP 6.6.1 (our patched build): the stress of an ordered supercell, relaxed at the undoped lattice, over the host's stiffness. Against measured lattices, for 17 dopants in Si, Ge, diamond, GaAs, GaSb and two oxides, the median error in the strain over the dopants' density was 0.25 Å³, or 9%, with every sign right, which passed our check. In those oxides, Nb's in SrTiO₃ was 1% too large, and Sn's in In₂O₃ 37% too small. It has no layered host."], "members": [{"member": "1.56% of the Al sites (3.4×10²⁰ cm⁻³)", "note": "In TASK it has a moment. In TASK its own states pin the Fermi level, so its carriers are a rough estimate, which is very sensitive to its bonds and the k-mesh. In r²SCAN and LAK its carriers are neither clearly free nor clearly bound.", "r²SCAN": 3.15}, {"member": "3.12% of the Al sites (6.8×10²⁰ cm⁻³)", "note": "In HSE06 and TASK it has a moment. In TASK its own states pin the Fermi level, so its carriers are a rough estimate, which is very sensitive to its bonds and the k-mesh. In HSE06, r²SCAN and LAK its carriers are neither clearly free nor clearly bound.", "r²SCAN": 3.38}, {"member": "6.25% of the Al sites (1.4×10²¹ cm⁻³)", "note": "In HSE06 and TASK it has a moment. In TASK and LAK its carriers are neither clearly free nor clearly bound.", "r²SCAN": 3.62}]}]}